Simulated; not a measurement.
{"formula": "Y3GaS6", "space_group": "Cmc2_1", "property": "refractive index and optical absorption", "method": {"name": "r²SCAN by independent particles, moved to HSE06's gap, without excitons, local fields, phonons or spin–orbit coupling", "program": "dft", "known_error": "In our tests on 54 crystals with direct gaps over 1.2 eV, it missed the refractive index measured below the gap by 3% on average, while Abbe numbers were about a quarter too high, and absorption near the edge was often only half the measured."}, "notes": ["The onsets share the error of HSE06's gap. In our tests on 150 semiconductors to which it gave 1 to 4 eV, HSE06 missed the measured gap by 0.3 eV on average, and was up to about 1 eV too narrow in ionic ones.", "Coordinates of k are in the reciprocal axes of the conventional cell.", "The remaining notes are on the crystal's structure and ground state.", "The gap in r²SCAN is typically 20 to 30% too narrow, by our tests."], "values": {"refractive_index_at_long_wavelengths": 2.41, "electronic_permittivity": 5.8, "refractive_index_at_589_nm": 2.53, "refractive_index_at_589_nm_by_polarisation": {"along a": 2.54, "along b": 2.5, "along c": 2.56}, "birefringence_at_long_wavelengths": 0.052, "birefringence_at_589_nm": 0.06, "abbe_number": 15, "onset_of_direct_absorption_at_1_per_μm_eV": 3.34, "onset_above_band_gap_eV": 0.25, "onset_of_direct_absorption_at_10_per_μm_eV": 3.9, "direct_absorption_at_589_nm_per_μm": 0, "efficiency_of_an_ideal_solar_cell_0.5_μm_thick_by_direct_absorption_percent": 2.1}, "structure": {"cell": {"a": 10.695, "b": 13.288, "c": 6.451}, "sites": [["Y", "4a", 0, 0.0984, 0], ["Y", "8b", 0.185, 0.4002, 0.0873], ["Ga", "4a", 0, 0.2995, 0.6249], ["S", "4a", 0, 0.2832, 0.2757], ["S", "4a", 0, 0.459, 0.7689], ["S", "8b", 0.1626, 0.0299, 0.2927], ["S", "8b", 0.1647, 0.2331, 0.8024]], "relaxed_in": "r²SCAN", "starting_structure": "a calculated one from the Materials Project"}, "ground_state": {"method": "r²SCAN", "program": "dft", "energy_above_hull_meV_per_atom": 0, "magnetic_order": "none"}, "notes_on_the_results": {"notes": ["Every transition is moved up by 0.59 eV, which makes the least direct gap 3.11 eV, as in HSE06. The band gap in HSE06 is 3.09 eV, and without phonons nothing is absorbed between the two.", "The transition across r²SCAN's least direct gap, at the zone-boundary point k = (0, 1, 0), is forbidden or nearly so: its Kane energy 2|p|²/m is under 0.01 eV. The first transition at that point whose mean Kane energy is 1 eV or more lies 0.55 eV higher.", "Some polarisation reaches 1 per μm at 3.27 eV, and at 3.42 eV all of them do, a spread of 0.14 eV. By axis, it is first reached at 3.27 eV along a, 3.42 eV along b and 3.37 eV along c.", "Up to 10 eV, the mean ε₂, smoothed, has a peak of 10 at 6.6 eV.", "Sunlight (AM1.5G) offers 1.4 mA/cm² above the band gap of 3.09 eV, of which a film 500 nm thick on a mirror, with no reflection at its front, absorbs 0.8. With only the radiative loss of a perfect absorber with that gap, a film's efficiency would be 2.1%."]}, "run_times": {"this_property": ["HSE06 single point with band energies (20 atoms, 36 k-points, bands at 3 k-points): 1.9 min on 32 vCPUs (Intel Xeon).", "r²SCAN single point with independent-particle optics, 2 runs (20 atoms, 48 k-points): 59 s (1 k-point for the optics, 69 empty bands) and 26 min (116 empty bands) on 4 vCPUs (Intel Xeon).", "Together these used 2.9 vCPU-hours."]}}